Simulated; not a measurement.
{"material": "amorphous SiO₂/largely crystalline HfO₂ with an oxide layer of 75% Na and 25% Dy", "family": "dipole layers between amorphous silica and largely crystalline hafnia", "design": {"dopant": "Na", "codopant": "Dy", "share": 25}, "added_cations_1e14_per_cm2": {"Dy": 1.81, "Na": 5.44}, "method": "Learned potentials made this structure. NEP89 quenched the two films, and PET-MAD relaxed them, and then, with every mass set to 25 u, melted the middle of the stack at 5000 K, held it at 3200 K for 4.5 ps, cooled it to 1400 K in 9 ps and then to 100 K, and relaxed it. r²SCAN in our DFT code at 500 eV (PAW, Γ point, dipole correction) then relaxed it for up to 12 steps, towards 0.12 eV/Å. Atoms tagged 0 stayed where the potentials put them, and those tagged 2 moved as one body. The undoped stacks' and crystalline oxides' values were calculated beforehand in our DFT code, with the same PAW files. A threshold shift is the vacuum step of a blank, which is the same stack with a layer of HfO₂, less this stack's. The learned potential is poor for open 4f shells, so it melted Y in place of Dy, and only the DFT relaxation tells the two apart. There Dy is trivalent, with its 4f electrons held in the core, so their levels are left out of the gap.", "check_against_measurements": "This method missed its check: for six elements, differences between mean shifts were 0.32 V off, where 0.25 was allowed and predicting no change gives 0.44. That supports a large change's direction, and not its size. The other quantities are unchecked. Measured with Dy alone, in other stacks: about −0.25 V from a 1 nm cap, of which an unknown share reached the interface (Van Elshocht et al., Journal of Vacuum Science and Technology B 27, 209, 2009). No measured shift was compared for Na.", "limits": "There is no silicon channel, gate metal or fixed charge, and the layer was put at the interface by hand. The potentials have no explicit long-range electrostatics. PET-MAD's energies favour large dipoles more than r²SCAN's do, so it probably exaggerates differences between layers. The slab's free faces can set its gap. The melt's height is fixed by an assumed volume for each oxide, which the added thickness mostly repeats.", "note": "This is one small glass. Its step scatters from glass to glass by 0.6 to 1.2 V, depending on the layer, so only the mean of many is a prediction. A state's shares are as our DFT code divides it among the atoms, and another division would give other shares.", "caution": "Some of these results are doubtful; see the notes after them.", "zero_of_the_shifts": "The blank only adds HfO₂ to HfO₂, which should shift nothing, yet its vacuum step lies 0.26 ± 0.05 V from that of the stack with no layer, for an unknown cause. So the zero of these shifts is unsure by about that much, and those from the blank were mostly more negative than the measured ones.", "threshold_shift_of_all_cells_V": {"mean": -1.34, "standard_error": 0.082, "cells": 127, "mean_from_the_stack_with_no_layer": -1.087}, "r2SCAN": {"vacuum_step_hafnia_less_silica_eV": -1.191, "slab_gap_eV": 3.822, "highest_filled_state_shares": {"Si": 0.03, "O": 0.95, "Hf": 0.0, "Na": 0.02, "Dy": 0.0}, "lowest_empty_state_shares": {"Si": 0.0, "O": 0.4, "Hf": 0.6, "Na": 0.0, "Dy": 0.0}, "threshold_shift_V": -0.726, "largest_force_left_eV_per_angstrom": 0.116, "dopants": {"Dy": {"effective_coordination_number": 4.17, "oxygen_bond_angstrom": 2.16, "share_of_its_oxygens_on_Si": 0.62, "share_of_its_oxygens_on_Hf": 0.5}, "Na": {"effective_coordination_number": 4.04, "oxygen_bond_angstrom": 2.363, "share_of_its_oxygens_on_Si": 0.52, "share_of_its_oxygens_on_Hf": 0.52}}, "Si_O_Si_bridges": 44, "oxygens_on_one_Si": 9, "O_O_bonds": 0}, "structure_from_the_learned_potentials": {"cell_angstrom": [10.5, 10.5, 28.0], "elements": "Si Si O O Si O Si O O O O O Si O O O Si O O O O Si O O Si O O O O O Si O O O O O O Si O O Si O O O Si O O O O O O Si O Si O O O Si O Si Si O Si Si Si Si Si O Si O Si O O O O Hf O Hf O O Hf O O Hf Hf Hf O Hf Hf O Hf O O O O O O O O Hf Hf O O O Hf Hf O Hf O O O O O Hf O O Hf Hf O O O Hf O O O O O Hf O O O Hf Hf O O O O Hf Hf Hf O O O O O O Na O Dy Na Na O Na Na Dy Na O O", "tags": "11101100101010010100111100111001100011101110011100100000011110100000011022212222111112112111122221212221221222112112221111211121112221221121212111111111111111", "positions_angstrom": [[0.451, 8.139, 10.579], [0.989, 4.976, 10.995], [9.594, 7.867, 9.688], [8.092, 8.083, 7.551], [0.269, 2.993, 8.842], [9.889, 0.652, 13.382], [3.524, 4.917, 7.576], [3.116, 3.634, 6.632], [1.638, 9.028, 9.864], [4.098, 6.416, 5.085], [4.378, 3.044, 11.307], [0.769, 2.7, 5.656], [2.699, 10.113, 15.523], [2.774, 8.664, 6.055], [2.64, 6.227, 7.218], [7.871, 1.506, 9.246], [5.498, 5.743, 5.717], [0.464, 4.466, 9.517], [1.29, 6.825, 5.129], [4.812, 10.078, 5.649], [4.203, 8.424, 9.973], [4.051, 4.537, 10.597], [0.994, 6.664, 11.088], [3.443, 0.469, 10.543], [6.309, 0.128, 5.843], [5.06, 5.32, 7.223], [5.23, 8.252, 12.387], [4.285, 6.038, 11.265], [3.401, 4.52, 9.095], [6.863, 2.955, 7.286], [2.055, 2.389, 6.612], [5.307, 1.743, 9.272], [6.765, 0.489, 15.319], [10.346, 6.828, 7.47], [1.585, 2.335, 8.17], [8.13, 5.674, 8.564], [2.281, 9.817, 17.159], [8.851, 1.566, 10.515], [7.983, 9.24, 13.101], [6.619, 6.899, 5.661], [8.743, 4.165, 12.179], [2.431, 4.431, 11.334], [6.463, 7.125, 10.196], [3.594, 10.123, 8.084], [2.75, 7.057, 5.824], [10.383, 4.461, 12.11], [5.818, 4.575, 9.939], [8.845, 0.036, 11.018], [6.418, 1.572, 5.084], [9.166, 7.465, 5.229], [10.326, 1.965, 9.995], [3.431, 10.082, 6.477], [10.021, 4.987, 5.718], [7.791, 7.989, 5.944], [2.642, 0.963, 6.114], [6.151, 4.342, 5.11], [6.517, 0.387, 7.428], [5.034, 7.458, 11.034], [10.499, 8.815, 12.022], [3.189, 9.64, 9.619], [4.713, 1.526, 10.79], [9.66, 3.036, 7.639], [7.053, 5.584, 9.934], [9.029, 7.041, 8.39], [10.364, 6.546, 5.859], [6.956, 3.012, 5.653], [6.589, 1.735, 8.313], [8.534, 3.008, 5.257], [9.867, 3.431, 6.064], [8.073, 5.261, 11.172], [9.276, 9.976, 12.538], [7.341, 9.453, 5.39], [6.025, 7.374, 22.91], [8.417, 9.123, 20.903], [3.218, 0.373, 22.858], [5.397, 3.899, 17.19], [5.696, 2.124, 21.099], [9.834, 0.37, 21.388], [6.024, 0.374, 22.91], [3.168, 9.124, 20.901], [2.87, 4.765, 15.526], [1.854, 4.03, 18.979], [1.956, 7.588, 18.524], [3.132, 2.261, 18.851], [0.457, 3.786, 17.529], [7.169, 9.123, 22.488], [1.623, 5.599, 17.068], [8.347, 1.92, 18.677], [4.583, 7.373, 21.384], [7.24, 0.095, 18.321], [3.485, 9.049, 18.694], [1.393, 0.613, 15.342], [4.722, 3.93, 15.285], [5.696, 5.623, 21.098], [3.167, 2.124, 20.901], [0.776, 0.37, 22.914], [3.167, 5.626, 20.901], [4.177, 0.202, 15.254], [8.466, 3.874, 22.862], [8.279, 5.77, 18.76], [1.921, 5.62, 22.488], [6.025, 3.874, 22.912], [0.446, 9.122, 21.1], [2.463, 5.782, 14.01], [7.17, 5.622, 22.489], [1.92, 2.121, 22.488], [9.642, 5.51, 17.28], [7.17, 2.122, 22.489], [0.775, 3.871, 22.916], [3.216, 3.873, 22.857], [4.085, 5.559, 17.111], [4.37, 7.292, 19.301], [8.417, 2.124, 20.904], [8.48, 9.11, 18.796], [1.359, 3.454, 15.763], [3.217, 7.374, 22.86], [9.833, 7.371, 21.389], [4.584, 3.874, 21.384], [4.065, 0.442, 19.302], [9.334, 3.765, 19.152], [6.747, 2.419, 17.596], [2.964, 5.792, 18.761], [0.445, 5.621, 21.102], [9.556, 2.043, 17.001], [8.181, 4.152, 13.663], [9.755, 7.302, 19.213], [0.444, 2.122, 21.103], [5.64, 0.563, 16.869], [4.438, 3.924, 19.181], [1.341, 1.795, 18.136], [0.777, 7.371, 22.913], [1.922, 9.12, 22.487], [9.833, 3.871, 21.389], [9.892, 9.156, 17.278], [8.466, 7.374, 22.863], [8.466, 0.372, 22.861], [7.333, 7.537, 18.558], [0.328, 7.225, 17.256], [4.584, 0.375, 21.385], [0.393, 0.446, 17.051], [5.695, 9.124, 21.098], [9.67, 0.4, 19.247], [8.417, 5.625, 20.903], [4.942, 9.236, 17.393], [2.528, 8.803, 14.636], [4.223, 2.122, 17.213], [7.355, 9.314, 9.641], [6.915, 5.147, 17.476], [1.283, 7.479, 13.659], [1.001, 2.154, 13.705], [5.785, 3.448, 13.268], [5.675, 0.899, 11.911], [8.464, 1.871, 14.714], [8.746, 5.707, 15.126], [5.945, 9.953, 13.507], [5.661, 7.172, 17.254], [8.389, 2.677, 11.574], [0.018, 7.235, 15.319]]}, "structure_after_r2SCAN": {"cell_angstrom": [10.5, 10.5, 28.0], "elements": "Si Si O O Si O Si O O O O O Si O O O Si O O O O Si O O Si O O O O O Si O O O O O O Si O O Si O O O Si O O O O O O Si O Si O O O Si O Si Si O Si Si Si Si Si O Si O Si O O O O Hf O Hf O O Hf O O Hf Hf Hf O Hf Hf O Hf O O O O O O O O Hf Hf O O O Hf Hf O Hf O O O O O Hf O O Hf Hf O O O Hf O O O O O Hf O O O Hf Hf O O O O Hf Hf Hf O O O O O O Na O Dy Na Na O Na Na Dy Na O O", "tags": "11101100101010010100111100111001100011101110011100100000011110100000011022212222111112112111122221212221221222112112221111211121112221221121212111111111111111", "positions_angstrom": [[0.514, 8.13, 10.484], [1.071, 4.981, 10.891], [9.608, 7.869, 9.679], [8.092, 8.083, 7.551], [0.274, 3.0, 8.823], [10.142, 0.635, 13.296], [3.524, 4.917, 7.576], [3.116, 3.634, 6.632], [1.673, 9.025, 9.752], [4.098, 6.416, 5.085], [4.399, 2.986, 11.294], [0.769, 2.7, 5.656], [3.236, 10.136, 15.148], [2.774, 8.664, 6.055], [2.64, 6.227, 7.218], [7.834, 1.512, 9.3], [5.498, 5.743, 5.717], [0.521, 4.492, 9.426], [1.29, 6.825, 5.129], [4.812, 10.078, 5.649], [4.226, 8.412, 9.944], [4.107, 4.503, 10.584], [1.116, 6.661, 10.934], [3.467, 0.437, 10.549], [6.309, 0.128, 5.843], [5.06, 5.32, 7.223], [5.412, 8.23, 12.277], [4.306, 6.042, 11.178], [3.449, 4.487, 9.085], [6.863, 2.955, 7.286], [2.055, 2.389, 6.612], [5.247, 1.767, 9.18], [7.214, 0.656, 14.949], [10.346, 6.828, 7.47], [1.585, 2.335, 8.17], [8.13, 5.674, 8.564], [2.844, 9.91, 16.78], [8.856, 1.575, 10.541], [8.243, 9.128, 13.085], [6.619, 6.899, 5.661], [8.846, 4.21, 12.14], [2.477, 4.391, 11.292], [6.492, 7.09, 10.098], [3.594, 10.123, 8.084], [2.75, 7.057, 5.824], [10.469, 4.479, 11.994], [5.871, 4.514, 9.973], [8.916, 0.045, 11.036], [6.418, 1.572, 5.084], [9.166, 7.465, 5.229], [10.316, 2.011, 10.003], [3.431, 10.082, 6.477], [10.021, 4.987, 5.718], [7.791, 7.989, 5.944], [2.642, 0.963, 6.114], [6.151, 4.342, 5.11], [6.517, 0.387, 7.428], [5.096, 7.434, 10.956], [10.683, 8.82, 11.93], [3.221, 9.626, 9.594], [4.744, 1.498, 10.713], [9.66, 3.036, 7.639], [7.083, 5.552, 9.912], [9.029, 7.041, 8.39], [10.364, 6.546, 5.859], [6.956, 3.012, 5.653], [6.589, 1.735, 8.313], [8.534, 3.008, 5.257], [9.867, 3.431, 6.064], [8.129, 5.27, 11.135], [9.484, 9.94, 12.511], [7.341, 9.453, 5.39], [6.642, 7.395, 22.432], [9.034, 9.144, 20.424], [3.835, 0.394, 22.379], [5.984, 3.94, 16.707], [6.313, 2.145, 20.621], [10.451, 0.391, 20.91], [6.642, 0.395, 22.432], [3.785, 9.145, 20.422], [3.43, 4.732, 15.093], [2.453, 4.052, 18.527], [2.587, 7.614, 18.04], [3.699, 2.301, 18.385], [1.032, 3.812, 17.075], [7.786, 9.144, 22.009], [2.201, 5.598, 16.634], [8.931, 1.951, 18.24], [5.2, 7.394, 20.905], [7.842, 0.122, 17.878], [4.106, 9.066, 18.224], [1.933, 0.596, 14.871], [5.285, 3.931, 14.827], [6.313, 5.644, 20.62], [3.784, 2.146, 20.423], [1.393, 0.391, 22.435], [3.784, 5.648, 20.423], [4.683, 0.27, 14.878], [9.083, 3.895, 22.384], [8.882, 5.788, 18.284], [2.538, 5.642, 22.01], [6.642, 3.896, 22.434], [1.063, 9.143, 20.622], [3.01, 5.829, 13.662], [7.787, 5.644, 22.01], [2.538, 2.142, 22.01], [10.225, 5.549, 16.816], [7.787, 2.143, 22.01], [1.392, 3.892, 22.438], [3.833, 3.894, 22.378], [4.673, 5.572, 16.64], [4.99, 7.306, 18.828], [9.034, 2.145, 20.426], [9.089, 9.137, 18.313], [1.894, 3.444, 15.308], [3.834, 7.395, 22.381], [10.45, 7.392, 20.91], [5.201, 3.895, 20.906], [4.722, 0.476, 18.8], [9.939, 3.797, 18.699], [7.292, 2.452, 17.238], [3.576, 5.808, 18.295], [1.062, 5.642, 20.623], [10.105, 2.092, 16.561], [8.391, 4.236, 13.647], [10.368, 7.329, 18.753], [1.062, 2.143, 20.625], [6.178, 0.629, 16.535], [5.036, 3.954, 18.715], [1.909, 1.838, 17.665], [1.394, 7.392, 22.435], [2.539, 9.141, 22.009], [10.45, 3.892, 20.911], [10.498, 9.183, 16.821], [9.083, 7.395, 22.385], [9.083, 0.393, 22.383], [7.975, 7.567, 17.997], [0.931, 7.248, 16.823], [5.202, 0.396, 20.907], [0.935, 0.497, 16.584], [6.312, 9.145, 20.619], [10.276, 0.429, 18.775], [9.034, 5.646, 20.425], [5.527, 9.231, 16.895], [3.128, 8.772, 14.344], [4.765, 2.194, 16.744], [7.405, 9.328, 9.701], [7.514, 5.163, 17.02], [1.86, 7.517, 13.296], [1.377, 2.13, 13.286], [6.2, 3.087, 12.971], [5.838, 0.857, 11.698], [8.869, 2.071, 14.53], [9.118, 5.988, 14.777], [6.208, 9.952, 13.328], [6.256, 7.175, 16.749], [8.412, 2.694, 11.614], [0.566, 7.285, 14.899]]}, "notes_on_the_results": {"known_limit": "Where our DFT code holds a lanthanide's 4f shell in the core, it uses pslibrary's PAW files with an added f projector. That projector was set by agreement with VASP, so a repeat in VASP isn't wholly independent. "}, "run_times": ["melt and quench of 2 cells with the learned potential PET-MAD, 64 runs (158 atoms): 2,603 to 5,170 s each on 4 vCPUs (AMD EPYC, Intel Xeon).", "r²SCAN relaxation in our DFT code, 127 runs (158 atoms): 119 to 779 s each on 16 vCPUs (AMD EPYC, Intel Xeon).", "HSE06 single point in our DFT code, 4 runs (158 atoms): 431 to 1,361 s each on 16 vCPUs (AMD EPYC, Intel Xeon)."]}